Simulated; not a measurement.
{"formula": "CsUNpO6", "space_group": "Imma", "property": "Bader charges", "method": {"name": "r²SCAN+U (U = 1 eV on uranium and 1 eV on Np), with Bader's analysis of the density", "program": "our DFT code", "known_error": "In our tests on over 100 crystals, our DFT code's and VASP's mean charges of an element differed by 0.01 e in the median, and by about 0.3 e at most, in perchlorates, where our DFT code's match a calculation with all the electrons."}, "notes": ["A Bader charge is not an oxidation state: in a salt it's usually smaller, and in an alloy it also counts how the atoms share the space.", "Our own script averages the atoms' charges, and gives any maximum of the density on a bond between two like atoms of a non-metal or metalloid to those atoms.", "The values leave out spin–orbit coupling.", "The remaining notes are on the crystal's structure and ground state.", "The ground state's moments on neptunium are the spins alone, without the orbital moments that spin–orbit coupling brings. The real moments on neptunium, and their order, may be quite different, or they may vanish.", "In our tests on UO₂, CeO₂ and CeF₃, the gap in r²SCAN+U was about 1 to 3 eV too narrow (against the measured gaps in Chen and Kaltsoyannis, J. Phys. Chem. C 126, 11426, 2022; Lukens et al., Chemical Science, 2023; and Itoh et al., Journal of Luminescence, 2009).", "With spin–orbit coupling a gap in r²SCAN+U is usually too narrow, so it needn't be nearer the real one than the gap without.", "r²SCAN+U can choose the wrong magnetic order, or give one to a crystal that really has none."], "caution": "The crystal's structure or ground state is in some doubt; see the notes after the results.", "values": {"mean_charges_e": {"Cs": 0.93, "U": 3.05, "Np": 2.76, "O": -1.12}, "mean_basin_volumes_Å3": {"Cs": 41.6, "U": 14.3, "Np": 15.2, "O": 17.0}}, "structure": {"cell": {"a": 7.789, "b": 7.96, "c": 11.255}, "sites": [["Cs", "4e", 0, 0.25, 0.6197], ["U", "4a", 0, 0, 0], ["Np", "4c", 0.25, 0.25, 0.25], ["O", "4e", 0, 0.25, 0.3183], ["O", "4e", 0, 0.25, 0.9363], ["O", "16j", 0.1885, 0.0578, 0.1217]], "relaxed_in": "r²SCAN+U (U = 1 eV on uranium and 1 eV on Np)", "starting_structure": "a calculated one from the Alexandria database"}, "ground_state": {"method": "r²SCAN+U", "program": "our DFT code", "energy_above_hull_meV_per_atom": 34, "magnetic_order": "antiferromagnetic"}, "notes_on_the_results": {"notes": ["The remaining notes are on the crystal's structure and ground state.", "The ground state's band edges weren't searched for again with spin–orbit coupling, so its gap with that may be too wide."]}, "run_times": {"this_property": ["Our DFT code, r²SCAN+U single point with Bader charges (36 atoms, 64 k-points, spin-polarised): 3.4 min on 16 vCPUs (Intel Xeon)."]}}